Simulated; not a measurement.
{"formula": "RbO2", "space_group": "Immm", "property": "effective masses", "method": {"name": "r²SCAN without spin–orbit coupling or phonons, as the bare bands' conductivity masses, averaged over each edge's carriers at 300 K", "program": "The DFT code and BoltzTraP2 26.3.1", "known_error": "We have no test on magnets or on bands as narrow as its holes', whose masses depend strongly on the functional, and whose real carriers often hop as small polarons."}, "notes": ["A carrier's mass is the harmonic mean over directions.", "The distance to the next band is the least at one k-point, among the states within 0.1 eV of the edge.", "A density-of-states mass is that of one band with both spins which would hold as many carriers.", "The moments are held in their order, which a real crystal may have lost at 300 K. Another order, even of nearly the same energy, can halve or double a heavy mass.", "Coordinates of k are in the reciprocal axes of the conventional cell.", "The remaining notes are on the crystal's structure and ground state.", "Where the moments lie on non-metals, the gap in r²SCAN can be far narrower than a hybrid functional's.", "r²SCAN can choose the wrong magnetic order, or give one to a crystal that really has none."], "caution": "Some of these results are doubtful; see the notes after them.", "values": {"electron_mass_mₑ": 1.8, "electron_masses_by_direction_mₑ": {"along c": 1.1, "along a": 2.2, "along b": 4.1}, "electron_density_of_states_mass_mₑ": 2.0, "effective_density_of_conduction_states_at_300_K_per_cm3": 7e+19, "conduction_bottom_at": "near k = (0.5, 0.5, 0.5)", "distance_to_the_next_conduction_band_of_its_spin_eV": "over 5", "distance_to_the_conduction_bottom_of_the_other_spin_eV": 3.9, "hole_mass_mₑ": 3.9, "hole_masses_by_direction_mₑ": {"along c": 2.5, "along b": 3.8, "along a": 9.9}, "hole_density_of_states_mass_mₑ": 3.0, "effective_density_of_valence_states_at_300_K_per_cm3": 1.3e+20, "valence_top_at": "zone-boundary point k = (0, 0, 1)", "distance_to_the_next_valence_band_of_its_spin_eV": "over 3", "distance_to_the_valence_top_of_the_other_spin_eV": 0.59}, "structure": {"cell": {"a": 3.895, "b": 4.317, "c": 7.002}, "sites": [["Rb", "2a", 0, 0, 0], ["O", "4i", 0, 0, 0.4049]], "relaxed_in": "r²SCAN", "starting_structure": "a measured one from the Crystallography Open Database"}, "ground_state": {"method": "r²SCAN", "program": "dft", "energy_above_hull_meV_per_atom": 0, "magnetic_order": "ferromagnetic", "kind_of_order_is_decided_in_this_method": false}, "notes_on_the_results": {"notes": ["Electrons, whose edge lies at a point near k = (0.5, 0.5, 0.5): 1.06 mₑ along c, 2.24 along a and 4.14 along b, with a harmonic mean of 1.84. Their density-of-states mass, that of one band with both spins which would hold as many carriers as all their valleys do, is 1.99 mₑ. At the edge's own wavevector, the next band of its spin lies 6.12 eV higher. Among the states within 0.1 eV of the edge, that vertical distance falls to about 5.33 eV. The other spin's edge lies about 3.90 eV higher.", "Holes, whose edge lies at the zone-boundary point k = (0, 0, 1): 2.47 mₑ along c, 3.84 along b and 9.91 along a, with a harmonic mean of 3.91. Their density-of-states mass, that of one band with both spins which would hold as many carriers as all their valleys do, is 2.99 mₑ. At the edge's own wavevector, the next band of its spin lies 4.82 eV lower. Among the states within 0.1 eV of the edge, that vertical distance falls to about 4.72 eV. The other spin's edge lies about 0.59 eV lower.", "The gap of these bands, 0.21 eV, is well under HSE06's, 1.99, so their edges may be other states than the real ones, or have other shapes.", "The remaining notes are on the crystal's structure and ground state.", "Its volume ends 8% smaller than in the measured structure from which it began, which is beyond the usual error.", "The crystal's relaxation began in space group I4/mmm with 3 atoms in the primitive cell, and didn't keep that symmetry.", "The magnetic order is undecided, since an order that lay near or below parallel spins in rougher runs has no final run on this structure.", "The gap depends on the magnetic order: on the k-points of the final runs in r²SCAN, an order with opposed spins at +2.9 meV per O has a gap about 0.3 eV wider than the given order's."]}, "run_times": {"this_property": ["r²SCAN single point with band energies, 6 runs (3 atoms, 750 k-points, spin-polarised): from 12 s (bands at 1 k-point) to 25 s (bands at 320 k-points) on 4 vCPUs (AMD EPYC), summing to 1.8 min.", "BoltzTraP2, band interpolation and Boltzmann transport (3 atoms, 2 bands, 647 irreducible k-points): 16 s on 4 vCPUs (Intel Xeon).", "Together these used 8.4 vCPU-minutes."]}}